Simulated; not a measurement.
{"material": "amorphous Hf₅₅Ta₃₈Si₇ oxide", "family": "amorphous high-κ oxides", "design": {"base": "Hf", "second": "Ta", "second_percent": 38, "third": "Si", "third_percent": 7, "fourth": null, "fourth_percent": 0, "nitrogen": 0}, "nominal_atomic_percent": {"Hf": 17.24, "O": 68.65, "Si": 2.19, "Ta": 11.91}, "method": "The learned potential PET-MAD-S 1.6 cooled 6 melts of about 100 atoms (starting temperature 4300 to 4500 K) at 95 to 99 K/ps, with its pressure corrected to DFT's, to 45% of their starting temperature, and then to 300 K in a few ps. r²SCAN+rVV10 then relaxed each glass's atoms and volume at 0 K. Springs kept the hot anions from pairing. So fast a quench leaves more disorder than a real glass has, and the composition may really crystallise or unmix. VASP then calculated the cells in r²SCAN+rVV10 at one k-point, without spin. A cell counts as relaxed if no force is over 0.15 eV/Å. A learned potential proposes how the ions follow a strain or a field, and directions in which it slides are pinned. That can leave one cell's modulus a fifth too high. The moduli are Voigt's averages, an upper bound. Neighbours are counted within 1.32 times the cation's usual distance to its three nearest anions, and their means are over the cations. The mean bond length averages each kind of bond's median. The formation energy is from the elements' crystals and molecules, whose runs had their own cutoff and k-meshes, with no correction. The electrons' responses are plain r²SCAN's. The spectrum is of independent electrons on a finer mesh, with the empty bands raised by HSE06's shift. Tauc's line is fitted where α is 30,000 to 200,000 per cm, and no gap is given where it ends well below the cells' lowest transitions. The index is at 633 nm, from ε∞ in a finite field, with that spectrum's dispersion.", "check_against_measurements": {"summary": "Against measurements on dense films and bulk glasses of oxides and oxynitrides, this method's mean error, and its root-mean-square error in a change, were: density 1% low and 5% (45 cases); Young's modulus 18% low and 21% (29 cases); index 1% high and 3% (34 cases); dielectric constant κ 3% low and 37% (76 cases); Tauc gap 13% low and 23% (31 cases, and 1 with no value). Over amorphous materials of all sorts, they were 1% high and 2% for 50 bond lengths, and 1% high and 13% for 53 coordination numbers. No formation energy or thermal conductivity was compared.", "properties": {"density": {"bar": "met", "least_change_taken_as_resolved": "12%"}, "Young's modulus": {"bar": "missed, with an error in a change of 21% (23% among films), against a bar of 11% and 64% for predicting no change", "least_change_taken_as_resolved": "26%"}, "refractive index": {"bar": "missed, with an error in a change of 4.1% among films, against a bar of 3.5% and 19% for predicting no change", "least_change_taken_as_resolved": "7%"}, "dielectric constant κ": {"bar": "missed, with an error in a change of 37% (45% among films), against a bar of 15% and 90% for predicting no change", "least_change_taken_as_resolved": "57%"}, "Tauc gap": {"bar": "missed, with an error in a change of 23%, against a bar of 9% and 39% for predicting no change", "least_change_taken_as_resolved": "26%"}, "mean bond length": {"bar": "missed, with an error in a change of 2.7% among films, against a bar of 2% and 22% for predicting no change", "least_change_taken_as_resolved": "4%"}, "mean coordination number": {"bar": "missed, with an error in a change of 13% (15% among films), against a bar of 10% and 69% for predicting no change", "least_change_taken_as_resolved": "17%"}}}, "density_g_per_cm3": {"mean": 8.26, "standard_error": 0.094, "cells": 6}, "youngs_modulus_gpa": {"mean": 116.431, "standard_error": 4.042, "cells": 6}, "refractive_index": {"mean": 2.055, "standard_error": 0.012, "cells": 4}, "static_dielectric_constant": {"mean": 16.989, "standard_error": 0.46, "cells": 4}, "tauc_gap_ev": {"mean": 4.954, "standard_error": 0.08, "cells": 4}, "mean_coordination": {"mean": 5.984, "standard_error": 0.039, "cells": 6}, "mean_bond_length_angstrom": {"mean": 2.035, "standard_error": 0.003, "cells": 6}, "formation_energy_ev_per_atom": {"mean": -3.377, "standard_error": 0.008, "cells": 6}, "reuss_lower_bound_on_youngs_modulus_gpa": 101.536, "neighbours": {"Hf": {"O": {"number": 6.413, "median_distance_angstrom": 2.105}}, "O": {"Hf": {"number": 1.611, "median_distance_angstrom": 2.105}, "Si": {"number": 0.126, "median_distance_angstrom": 1.63}, "Ta": {"number": 0.995, "median_distance_angstrom": 1.972}}, "Si": {"O": {"number": 4.0, "median_distance_angstrom": 1.63}}, "Ta": {"O": {"number": 5.722, "median_distance_angstrom": 1.972}}}, "spectrum": {"note": "Near and below the gap it includes the defect states that so fast a quench leaves.", "photon_energy_ev": [4.0, 4.5, 5.0, 5.5, 6.0, 6.5, 7.0, 7.5, 8.0], "epsilon_2": [0.0, 0.003, 0.051, 0.497, 1.682, 3.348, 4.416, 4.721, 4.695]}, "notes_on_the_results": {"remarks": ["HSE06's highest filled and lowest empty levels at Γ, which may be a defect's, lie 4.78, 4.69, 4.48, 4.78 eV apart in the cells. It puts the six levels on each side of the gap 1.09 eV further apart, on average, than r²SCAN does.", "Tauc's line is fitted to the cells' mean r²SCAN spectrum of independent electrons, raised by that much, where α is 30,000 to 200,000 cm⁻¹. α first reaches 10,000 cm⁻¹ at 5.10 eV and 100,000 cm⁻¹ at 5.75 eV.", "The cells' own indices are 2.020, 2.065, 2.077, 2.059, and those cells' mean density is 8.191 g/cm³."]}, "run_times": ["melt and quench on the learned potential PET-MAD-S 1.6 (with VASP's single points, to correct its pressure), 6 runs (99 to 102 atoms): 3,891 to 9,817 s each on 4 vCPUs (AMD EPYC, Intel Xeon).", "r²SCAN+rVV10 relaxation in VASP, 6 runs (99 to 102 atoms): 421 to 1,571 s each on 16 vCPUs (AMD EPYC, Intel Xeon).", "r²SCAN response to a field in VASP, 4 runs (99 to 102 atoms): 1,094 to 1,932 s each on 16 vCPUs (AMD EPYC, Intel Xeon).", "r²SCAN+rVV10 force constants in VASP, 4 runs (99 to 102 atoms): 773 to 1,303 s each on 16 vCPUs (AMD EPYC, Intel Xeon).", "r²SCAN+rVV10 elastic constants in VASP, 6 runs (99 to 102 atoms): 807 to 1,632 s each on 16 vCPUs (AMD EPYC, Intel Xeon).", "HSE06 levels in VASP, 4 runs (99 to 102 atoms): 200 to 330 s each on 16 vCPUs (AMD EPYC, Intel Xeon).", "r²SCAN optical spectrum in VASP, 4 runs (99 to 102 atoms): 639 to 1,158 s each on 16 vCPUs (AMD EPYC, Intel Xeon)."]}